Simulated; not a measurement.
{"formula": "CuNbO3", "space_group": "P2_1/c", "property": "quasiparticle band gap", "method": {"name": "G₀W₀ from r²SCAN with the DFT code's correction for the incomplete basis, without phonons or spin–orbit coupling, but for the values that name the coupling", "program": "The DFT code, with the basis correction from", "known_error": "In our tests on 40 compounds of Cu, G₀W₀ from r²SCAN with the basis correction and the self-energy's diagonal alone missed 26 measured band gaps by 0.3 eV on average (by 14% in the median) and by 0.8 at worst, and was too wide in 6 and too narrow in 20. It lay from 0.19 eV below to 0.78 eV above the 14 measured optical gaps, which excitons can lower, and differed from them by 7% in the median. Spin–orbit coupling was included in those tests."}, "notes": ["For the gap with spin–orbit coupling, each band edge is moved as the coupling moves it in r²SCAN.", "Coordinates of k are in the reciprocal axes of the conventional cell.", "The remaining notes are on the crystal's structure and ground state.", "A real form can lie above another if it is made at high pressure or temperature. DFT can also misrank two forms, as r²SCAN puts rutile above anatase, and hcp Co above bcc.", "r²SCAN binds monovalent Cu in oxides too weakly against divalent Cu and the metal, by about 0.1 eV for each Cu atom in our test against measurement. So it makes Cu₂O unstable against CuO and Cu, though the real one is stable."], "caution": "The crystal's structure or ground state is in some doubt; see the notes after the results.", "structure": {"cell": {"a": 5.65, "b": 5.115, "c": 7.685, "beta": 95.35}, "sites": [["Cu", "4e", 0.2403, 0.2303, 0.0025], ["Nb", "4e", 0.2584, 0.732, 0.2815], ["O", "4e", 0.0527, 0.0646, 0.8079], ["O", "4e", 0.247, 0.6215, 0.0056], ["O", "4e", 0.437, 0.0549, 0.1917]], "relaxed_in": "r²SCAN", "starting_structure": "a measured one from the Crystallography Open Database"}, "values": {"band_gap_eV": 1.48, "gap_type": "indirect", "valence_top_at": "zone-boundary point k = (0, 0.5, 0)", "conduction_bottom_at": "Γ", "least_direct_gap_eV": 1.61, "least_direct_gap_at": "Γ", "numerical_error_eV": 0.25, "quasiparticle_weight_at_valence_top": 0.61, "quasiparticle_weight_at_conduction_bottom": 0.74, "gap_between_the_same_states_in_r²SCAN_eV": 0.83, "gap_between_the_same_states_with_bare_exchange_eV": 13.0, "band_gap_with_spin_orbit_eV": 1.46, "least_direct_gap_with_spin_orbit_eV": 1.57}, "measured": ["Measured on CuNbO3 (phase not stated): band gap 2.0 eV (approximate).", "Measured on CuNbO3 (monoclinic, C2/m): band gap 2.0 eV.", "Measured on NbCuO3 (C2/m): band gap 2.0 eV.", "Measured on CuNbO3 (C2/m): smallest direct gap 2.09 eV (powder, diffuse reflectance)."], "ground_state": {"method": "r²SCAN", "program": "dft", "energy_above_hull_meV_per_atom": 73, "band_gap_eV": 0.83, "magnetic_order": "none"}, "notes_on_the_results": {"notes": ["On 32 k-points, with the screening and the empty bands cut off at 100 eV, G₀W₀'s gap is an unconverged 1.28 eV between the final edge states. Extrapolating the mesh, from 16 and 32 points, changes that by +0.01 eV. The DFT code's own correction for the incomplete basis, taken from two further runs on that finer mesh, one without it and one with it and with the program's own choice of bands and screening cutoff, changes it by +0.19 eV. The numerical error is about ±0.25 eV, mostly from the basis. The basis's share of that error isn't measured for this crystal, but is taken as 40% of the correction, and at least 0.25 eV.", "The compact d levels of Cu converge very slowly with the basis in GW, so where they form a band edge, the gap rests on the DFT code's correction for that basis, and may be off by a few tenths of an eV.", "Spin–orbit coupling changes r²SCAN's gap by under 0.02 eV.", "A quasiparticle's weight is near the value under which the one-step correction is unreliable.", "As is usual, this G₀W₀ takes only the self-energy's diagonal, and linearises the quasiparticle equation. The weights Z are from the runs without the basis correction.", "The DFT code gives the quasiparticle levels and their correction for the basis, and our own scripts extrapolate them in k-points and interpolate them onto a denser mesh of k-points.", "The remaining notes are on the crystal's structure and ground state.", "The crystal's relaxation began in space group Pc with 20 atoms in the primitive cell, and ended within 0.03 Å of the higher symmetry of space group P2_1/c.", "Another structure of this formula, a measured one (COD 1530352) in space group C2/m, lies 41 meV per atom below the crystal."]}, "run_times": {"this_property": ["G₀W₀@r²SCAN quasiparticle energies with their ground state (20 atoms, 16 k-points, 602 bands, 100 eV screening cutoff): 1.9 min on 4 vCPUs (AMD EPYC).", "G₀W₀@r²SCAN quasiparticle energies with their ground state (20 atoms, 32 k-points, 602 bands, 100 eV screening cutoff): 82 s on 16 vCPUs (AMD EPYC).", "r²SCAN single point with band energies, 2 runs (20 atoms, 96 k-points): 20 s (bands at 2 k-points) and 21 s (bands at 10 k-points) on 4 vCPUs (AMD EPYC).", "G₀W₀@r²SCAN quasiparticle energies without the basis correction, with their ground state (20 atoms, 32 k-points, 602 bands, 100 eV screening cutoff): 9.9 min on 4 vCPUs (Intel Xeon).", "G₀W₀@r²SCAN quasiparticle energies with the basis correction, with their ground state (20 atoms, 32 k-points, 422 bands, 101 eV screening cutoff): 12 min on 4 vCPUs (Intel Xeon).", "r²SCAN+SOC single point with band energies (20 atoms, 72 k-points, with a search for the band edges over many further k-points): 43 s on 16 vCPUs (AMD EPYC).", "Together these used 2.2 vCPU-hours."]}}